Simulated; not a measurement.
{"formula": "BaWO4", "space_group": "I4_1/a", "property": "the electronic and static permittivities, Born charges and optical vibrations at Γ", "method": {"name": "the dielectric response, starting from the crystal as relaxed in BLYP", "program": "our DFT code", "run_in": "BLYP", "as_run": ["Our DFT code calculated the response to a field and the vibrations at Γ by perturbation theory in BLYP, for the relaxed crystal."], "by_quantity": ["birefringence: BLYP, of the electrons alone, at long wavelengths; in size", "refractive index: BLYP, of the electrons alone, at long wavelengths"], "in_general": "Perturbation theory gives the electronic permittivity and, except in most magnets, the Born charges. Where it can't take the ground state's functional, another stands in. Harmonic vibrations give the ions' part. Against measurements, r²SCAN's electronic permittivity was typically 5% off (HSE06's 2%), at worst 31% high or 66% low, and the top frequency 3%. Across 120 crystals, r²SCAN's static permittivity was typically 4% off below 20, and 21% above. Our DFT code gives the electrons' response and force constants. A repeat uses VASP. Our own scripts take slopes where runs give only forces or Berry phases, impose symmetry and sum rules, find the modes, and apply Gonze and Lee's formulas."}, "notes": ["Our DFT code calculated the response to a field and the vibrations at Γ by perturbation theory in BLYP, for the relaxed crystal."], "structure": {"origin_choice": 2, "cell": {"a": 5.759, "c": 13.063}, "sites": [["Ba", "4a", 0, 0.25, 0.125], ["W", "4b", 0, 0.25, 0.625], ["O", "16f", 0.119, 0.0179, 0.7019]], "relaxed_in": "BLYP", "starting_structure": "a calculated one from the Materials Project"}, "values": {"electronic_permittivity": 3.26, "static_permittivity": 9.7, "refractive_index": 1.805, "birefringence": 0.005, "lowest_optical_vibration_at_Γ_in_cm⁻¹": 66, "highest_vibration_at_Γ_without_the_longitudinal_shift_in_cm⁻¹": 887, "highest_vibration_at_Γ_with_the_longitudinal_shift_in_cm⁻¹": 887}, "notes_on_the_results": {"notes": ["Electronic permittivity ε∞, with the ions held: 3.26 in the plane of a and b and 3.25 along c, with a mean of 3.26. Well below the gap and above the vibrations, the mean gives a refractive index of 1.805, and the birefringence is 0.005, with the lower index for a field along c.", "Born charges in e, as means over directions: Ba +2.99, W +3.73, O −1.68 (principal values −3.11, −1.09 and −0.85).", "Static permittivity, with the ions free and the cell held: 10.2 in the plane of a and b and 8.93 along c, with a mean of 9.75. Of the 6.49 that the ions add to the mean, 3.68 comes from the vibration at 96 cm⁻¹ (kinetic energy 59% Ba, 22% W and 19% O) and 1.39 from that at 95 cm⁻¹ (64% Ba and 29% W). The polar vibrations' mean frequency, weighted by what each adds and taken over inverse squares, is 106 cm⁻¹.", "Optical vibrations at Γ, without the longitudinal shift, run from 66 to 887 cm⁻¹, and number 33. The lowest one's kinetic energy is 73% W, 16% O and 11% Ba, and the highest one's 100% O. With the field that a long polar wave brings, the polar vibrations reach 851 cm⁻¹ at most, so the highest frequency is still the 887 of one that isn't polar."]}, "run_times": {"this_calculation": ["Our DFT code, BLYP DFPT Γ-point phonons, permittivity and Born charges with their ground state (12 atoms, 4×4×4 k-mesh): 73 s on 16 vCPUs (AMD EPYC)."]}}